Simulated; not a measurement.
{"formula": "BaCuP", "space_group": "P6_3/mmc", "property": "optical response and colour of a metal", "method": {"name": "r²SCAN", "program": "dft", "known_error": "In our tests on 21 metals, its reflectance near 633 nm missed the measured one by 4 percentage points in the median, but by 19 to 28 in copper, TiN and AuAl₂, and in an earlier test by 38 in VN."}, "notes": ["The spectrum is that of independent particles, without local fields or spin–orbit coupling. The free electrons' damping isn't calculated, but taken as 0.1 eV. The transitions between bands are smeared by 0.1 eV, and their lifetimes, which would smooth peaks and dips, are left out.", "A reflectance is a flat surface's at normal incidence, and the colour is that of its mirror reflection in daylight. They and ε are means over polarisations. The film is free-standing and has that mean ε, and the sunlight is AM1.5G. The sphere is far smaller than the wavelength, and a value for a range is a mean over photon energy.", "r²SCAN puts the filled d bands of Cu too high, so any transitions from them begin too low, in a true metal by some tenths of an eV.", "The remaining notes are on the crystal's structure and ground state.", "A crystal with this formula and space group has been made, but this one began from another, predicted structure, and needn't have the same arrangement of atoms."], "caution": "Some of these results are doubtful; see the notes after them.", "structure": {"cell": {"a": 4.182, "c": 18.443}, "sites": [["Ba", "2a", 0, 0, 0], ["Ba", "2b", 0, 0, 0.25], ["Cu", "4f", "1/3", "2/3", 0.1248], ["P", "4f", "1/3", "2/3", 0.6249]], "relaxed_in": "r²SCAN", "starting_structure": "a calculated one from the Open Quantum Materials Database"}, "values": {"unscreened_plasma_energy_of_free_electrons_eV": null, "polarisation_of_plasmon_and_onset": "none, as they are those of the mean ε", "lowest_plasmon_eV": null, "interband_onset_eV": null, "reflectance_percent": {"450 nm": 36, "550 nm": 41, "633 nm": 44, "650 nm": 44}, "permittivity_at_633_nm": {"ε1": 13, "ε2": 15}, "interband_ε2": {"0.5 eV": 0.3, "0.75 eV": 0.01, "1 eV": 0.04, "1.25 eV": 0.43, "1.5 eV": 5.8, "2 eV": 16, "3 eV": 8.3, "5 eV": 6.7}, "colour_CIELAB": {"L*": 70, "a*": 2, "b*": 6, "C*": 7}, "sunlight_absorbed_by_an_opaque_piece_percent": 63, "daylight_through_a_10_nm_film_percent": 34, "width_of_hyperbolic_range_eV": 0.0, "absorption_of_a_small_sphere_in_water_um2_per_um3": {"400 to 700 nm": 13, "700 to 1350 nm": 1.0}, "mean_interband_ε2_from_800_to_2500_nm": 1.0}, "ground_state": {"method": "r²SCAN", "program": "dft", "energy_above_hull_meV_per_atom": 0, "magnetic_order": "none"}, "notes_on_the_results": {"notes": ["In this method it is a semimetal, whose few free carriers depend on how the Fermi level is smeared. Their plasma energy comes out about 0.8 eV (0.9 across c and 0.4 along c), which is too rough to count as a value, and the plasmon gets none either.", "Up to 8 eV, the mean ε₂ of the transitions between bands has local peaks of 16 at 2.0 eV and 10 at 4.0 eV. It is already over 1 at 0.3 eV, the lowest energy that is looked at, so no onset is given. But it falls under 1 higher up. Counting only energies below 5 eV, it stays there longest from 0.31 eV, and that stretch ends at 1.30 eV.", "At 633 nm, by axis, ε is 13 + 19i across c and 13 + 6.8i along c. Depending on the polarisation, it reflects 48% across c and 36% along c, a contrast of 12 points.", "The absorption of a small sphere of it in water has no strong, clear peak between 0.5 and 5 eV, but rises to 51 μm² per μm³ by 5 eV. The sphere's plasmon needs ε₁ near −3.5 and a small ε₂.", "From 6.48 eV to 7.47 eV, ε₁ is negative for one polarisation and positive for another, and that is the widest of several such stretches. But to count as hyperbolic it has to be larger in size than ε₂ in both, and no such range is 0.05 eV wide. Within that stretch it comes nearest at 6.68 eV, where ε is −1.6 + 5.7i across c and 1.3 + 4.4i along c.", "The remaining notes are on the crystal's structure and ground state.", "The ground state's bands, in r²SCAN, touch or overlap only slightly, and that functional can close a real gap."]}, "run_times": {"this_property": ["r²SCAN single point with independent-particle optics (12 atoms, 363 k-points, 167 bands, k·p interpolation between the k-points): 2.1 min on 4 vCPUs (AMD EPYC)."]}}